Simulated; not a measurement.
{"series": "infrared bands: on α-cristobalite SiO₂(101) with 4.9 single silanols per nm²: first HfCl₄ binds at O–H and loses Cl as HCl; then H₂O replaces the grafted group's Cl with OH, releasing HCl (three times); and in this step MMe₃ binds at the grafted group's O–H and loses Me as CH₄", "what_changes": "the central atom M", "about": "These values are gathered from the members' own records, and the series may have further members that aren't given here. A pair of members is compared in the methods that have both. The methods disagree on it if two put it in opposite orders, each by more than any stated margin, and it's otherwise too close to tell if one is within that margin. Signs are counted likewise. A percentage is null where the mean size is within the margin. Agreement between methods doesn't show that they're right.", "quantities": [{"quantity": "the harmonic wavenumber of the mean O–H stretch of OH on M, after the step, in cm⁻¹", "methods_and_checks": ["Plane-wave PAW DFT on slabs in VASP 6.6.1, with each method's force constants at its own minimum, for the atoms around the named group alone. In the quantity's name, M stands for an added group's central atom, A for one of the face's own atoms other than C, N, O or a chalcogen, and Hal for a halogen. A mean is over r²SCAN+rVV10's modes of that motion, by our code's assignment, whatever their phase or intensity, so neither it nor a highest mode need be where a member's band peaks. The other methods' modes are matched to those. Anharmonicity, which these values lack, lowers a stretch of H by about 4%, or more if it's hydrogen-bonded. Against 27 measured bands of groups on oxides and nitrides, mostly as powders or films, r²SCAN+rVV10's wavenumbers (with anharmonicity for stretches of H, and otherwise harmonic) are a median 1.5% off, or 27 cm⁻¹, with 11 too high. 25 are within 6%, and the worst is 9% off. Of 24 differences of 20 cm⁻¹ or more between like bands, 19 have the right sign, and their median error is 60%. 2 more measured bands couldn't be matched with a calculated one. 1 hadn't finished, and couldn't turn the verdict. That missed our marks, which were a median of 2.5%, nine in ten within 6%, four signs in five, and differences to 50%."], "members": [{"member": "Al (monomer)", "note": "Here it's the mean O–H stretch of OH on Hf. Its own record lists a doubt.", "r²SCAN+rVV10": 3866.0, "rev-vdW-DF2": 3736.0, "PBEsol": 3764.0}, {"member": "Ga", "note": "Here it's the mean O–H stretch of OH on Hf. Its own record lists a doubt.", "r²SCAN+rVV10": 3856.0, "rev-vdW-DF2": 3730.0, "PBEsol": 3750.0}, {"member": "In", "note": "Here it's the mean O–H stretch of OH on Hf. Its own record lists a doubt.", "r²SCAN+rVV10": 3855.0, "rev-vdW-DF2": 3729.0, "PBEsol": 3752.0}], "agreement": {"margin": 10.0, "all methods": {"on_each_member's_sign": {"agree": 3, "disagree": 0}, "on_each_pair's_order": {"agree": 0, "disagree": 0, "too_close_to_tell": 3}}, "rev-vdW-DF2 against r²SCAN+rVV10": {"on_each_member's_sign": {"agree": 3, "disagree": 0}, "on_each_pair's_order": {"agree": 0, "disagree": 0, "too_close_to_tell": 3}, "mean_difference": -127.0, "mean_absolute_difference_as_percent_of_the_mean_size": 3.3, "mean_absolute_difference_in_changes_between_members_as_percent_of_their_mean_size": null}, "PBEsol against r²SCAN+rVV10": {"on_each_member's_sign": {"agree": 3, "disagree": 0}, "on_each_pair's_order": {"agree": 1, "disagree": 0, "too_close_to_tell": 2}, "mean_difference": -104.0, "mean_absolute_difference_as_percent_of_the_mean_size": 2.7, "mean_absolute_difference_in_changes_between_members_as_percent_of_their_mean_size": null}}}, {"quantity": "the harmonic wavenumber of the mean O–H stretch of OH on two M, after the step, in cm⁻¹", "methods_and_checks": ["Plane-wave PAW DFT on slabs in VASP 6.6.1, with each method's force constants at its own minimum, for the atoms around the named group alone. In the quantity's name, M stands for an added group's central atom, A for one of the face's own atoms other than C, N, O or a chalcogen, and Hal for a halogen. A mean is over r²SCAN+rVV10's modes of that motion, by our code's assignment, whatever their phase or intensity, so neither it nor a highest mode need be where a member's band peaks. The other methods' modes are matched to those. Anharmonicity, which these values lack, lowers a stretch of H by about 4%, or more if it's hydrogen-bonded. Against 27 measured bands of groups on oxides and nitrides, mostly as powders or films, r²SCAN+rVV10's wavenumbers (with anharmonicity for stretches of H, and otherwise harmonic) are a median 1.5% off, or 27 cm⁻¹, with 11 too high. 25 are within 6%, and the worst is 9% off. Of 24 differences of 20 cm⁻¹ or more between like bands, 19 have the right sign, and their median error is 60%. 2 more measured bands couldn't be matched with a calculated one. 1 hadn't finished, and couldn't turn the verdict. That missed our marks, which were a median of 2.5%, nine in ten within 6%, four signs in five, and differences to 50%."], "members": [{"member": "Al (monomer)", "note": "Here it's the mean O–H stretch of OH on Al and Hf. Its own record lists a doubt.", "r²SCAN+rVV10": 3859.0, "rev-vdW-DF2": 3730.0, "PBEsol": 3758.0}, {"member": "Ga", "note": "Here it's the mean O–H stretch of OH on Ga and Hf. Its own record lists a doubt.", "r²SCAN+rVV10": 3864.0, "rev-vdW-DF2": 3738.0, "PBEsol": 3761.0}, {"member": "In", "note": "Here it's the mean O–H stretch of OH on Hf and In. Its own record lists a doubt.", "r²SCAN+rVV10": 3855.0, "rev-vdW-DF2": 3729.0, "PBEsol": 3752.0}], "agreement": {"margin": 10.0, "all methods": {"on_each_member's_sign": {"agree": 3, "disagree": 0}, "on_each_pair's_order": {"agree": 0, "disagree": 0, "too_close_to_tell": 3}}, "rev-vdW-DF2 against r²SCAN+rVV10": {"on_each_member's_sign": {"agree": 3, "disagree": 0}, "on_each_pair's_order": {"agree": 0, "disagree": 0, "too_close_to_tell": 3}, "mean_difference": -127.0, "mean_absolute_difference_as_percent_of_the_mean_size": 3.3, "mean_absolute_difference_in_changes_between_members_as_percent_of_their_mean_size": null}, "PBEsol against r²SCAN+rVV10": {"on_each_member's_sign": {"agree": 3, "disagree": 0}, "on_each_pair's_order": {"agree": 0, "disagree": 0, "too_close_to_tell": 3}, "mean_difference": -102.0, "mean_absolute_difference_as_percent_of_the_mean_size": 2.7, "mean_absolute_difference_in_changes_between_members_as_percent_of_their_mean_size": null}}}, {"quantity": "the harmonic wavenumber of the mean C–H stretch of CH₃ on M, after the step, in cm⁻¹", "methods_and_checks": ["Plane-wave PAW DFT on slabs in VASP 6.6.1, with each method's force constants at its own minimum, for the atoms around the named group alone. In the quantity's name, M stands for an added group's central atom, A for one of the face's own atoms other than C, N, O or a chalcogen, and Hal for a halogen. A mean is over r²SCAN+rVV10's modes of that motion, by our code's assignment, whatever their phase or intensity, so neither it nor a highest mode need be where a member's band peaks. The other methods' modes are matched to those. Anharmonicity, which these values lack, lowers a stretch of H by about 4%, or more if it's hydrogen-bonded. Against 27 measured bands of groups on oxides and nitrides, mostly as powders or films, r²SCAN+rVV10's wavenumbers (with anharmonicity for stretches of H, and otherwise harmonic) are a median 1.5% off, or 27 cm⁻¹, with 11 too high. 25 are within 6%, and the worst is 9% off. Of 24 differences of 20 cm⁻¹ or more between like bands, 19 have the right sign, and their median error is 60%. 2 more measured bands couldn't be matched with a calculated one. 1 hadn't finished, and couldn't turn the verdict. That missed our marks, which were a median of 2.5%, nine in ten within 6%, four signs in five, and differences to 50%."], "members": [{"member": "Al (monomer)", "note": "Here it's the mean C–H stretch of CH₃ on Al. Its own record lists a doubt.", "r²SCAN+rVV10": 3043.0, "rev-vdW-DF2": 2964.0, "PBEsol": 2990.0}, {"member": "Ga", "note": "Here it's the mean C–H stretch of CH₃ on Ga. Its own record lists a doubt.", "r²SCAN+rVV10": 3079.0, "rev-vdW-DF2": 3001.0, "PBEsol": 3020.0}, {"member": "In", "note": "Here it's the mean C–H stretch of CH₃ on In. Its own record lists a doubt.", "r²SCAN+rVV10": 3095.0, "rev-vdW-DF2": 3020.0, "PBEsol": 3037.0}], "agreement": {"margin": 10.0, "all methods": {"on_each_member's_sign": {"agree": 3, "disagree": 0}, "on_each_pair's_order": {"agree": 3, "disagree": 0}}, "rev-vdW-DF2 against r²SCAN+rVV10": {"on_each_member's_sign": {"agree": 3, "disagree": 0}, "on_each_pair's_order": {"agree": 3, "disagree": 0}, "mean_difference": -77.3, "mean_absolute_difference_as_percent_of_the_mean_size": 2.5, "mean_absolute_difference_in_changes_between_members_as_percent_of_their_mean_size": 7.7}, "PBEsol against r²SCAN+rVV10": {"on_each_member's_sign": {"agree": 3, "disagree": 0}, "on_each_pair's_order": {"agree": 3, "disagree": 0}, "mean_difference": -56.7, "mean_absolute_difference_as_percent_of_the_mean_size": 1.8, "mean_absolute_difference_in_changes_between_members_as_percent_of_their_mean_size": 11.5}}}, {"quantity": "the harmonic wavenumber of the mean umbrella of CH₃ on M, after the step, in cm⁻¹", "methods_and_checks": ["Plane-wave PAW DFT on slabs in VASP 6.6.1, with each method's force constants at its own minimum, for the atoms around the named group alone. In the quantity's name, M stands for an added group's central atom, A for one of the face's own atoms other than C, N, O or a chalcogen, and Hal for a halogen. A mean is over r²SCAN+rVV10's modes of that motion, by our code's assignment, whatever their phase or intensity, so neither it nor a highest mode need be where a member's band peaks. The other methods' modes are matched to those. Anharmonicity, which these values lack, lowers a stretch of H by about 4%, or more if it's hydrogen-bonded. Against 27 measured bands of groups on oxides and nitrides, mostly as powders or films, r²SCAN+rVV10's wavenumbers (with anharmonicity for stretches of H, and otherwise harmonic) are a median 1.5% off, or 27 cm⁻¹, with 11 too high. 25 are within 6%, and the worst is 9% off. Of 24 differences of 20 cm⁻¹ or more between like bands, 19 have the right sign, and their median error is 60%. 2 more measured bands couldn't be matched with a calculated one. 1 hadn't finished, and couldn't turn the verdict. That missed our marks, which were a median of 2.5%, nine in ten within 6%, four signs in five, and differences to 50%."], "members": [{"member": "Al (monomer)", "note": "Here it's the mean umbrella of CH₃ on Al. Its own record lists a doubt.", "r²SCAN+rVV10": 1199.0, "rev-vdW-DF2": 1172.0, "PBEsol": 1137.0}, {"member": "Ga", "note": "Here it's the mean umbrella of CH₃ on Ga. Its own record lists a doubt.", "r²SCAN+rVV10": 1219.0, "rev-vdW-DF2": 1191.0, "PBEsol": 1171.0}, {"member": "In", "note": "Here it's the mean umbrella of CH₃ on In. Its own record lists a doubt.", "r²SCAN+rVV10": 1183.0, "rev-vdW-DF2": 1152.0, "PBEsol": 1136.0}], "agreement": {"margin": 10.0, "all methods": {"on_each_member's_sign": {"agree": 3, "disagree": 0}, "on_each_pair's_order": {"agree": 2, "disagree": 0, "too_close_to_tell": 1}}, "rev-vdW-DF2 against r²SCAN+rVV10": {"on_each_member's_sign": {"agree": 3, "disagree": 0}, "on_each_pair's_order": {"agree": 3, "disagree": 0}, "mean_difference": -28.7, "mean_absolute_difference_as_percent_of_the_mean_size": 2.4, "mean_absolute_difference_in_changes_between_members_as_percent_of_their_mean_size": 11.1}, "PBEsol against r²SCAN+rVV10": {"on_each_member's_sign": {"agree": 3, "disagree": 0}, "on_each_pair's_order": {"agree": 2, "disagree": 0, "too_close_to_tell": 1}, "mean_difference": -52.3, "mean_absolute_difference_as_percent_of_the_mean_size": 4.4, "mean_absolute_difference_in_changes_between_members_as_percent_of_their_mean_size": 41.7}}}, {"quantity": "the harmonic wavenumber of the highest heavy-atom stretch of OH on A, after the step, in cm⁻¹", "methods_and_checks": ["Plane-wave PAW DFT on slabs in VASP 6.6.1, with each method's force constants at its own minimum, for the atoms around the named group alone. In the quantity's name, M stands for an added group's central atom, A for one of the face's own atoms other than C, N, O or a chalcogen, and Hal for a halogen. A mean is over r²SCAN+rVV10's modes of that motion, by our code's assignment, whatever their phase or intensity, so neither it nor a highest mode need be where a member's band peaks. The other methods' modes are matched to those. Anharmonicity, which these values lack, lowers a stretch of H by about 4%, or more if it's hydrogen-bonded. Against 27 measured bands of groups on oxides and nitrides, mostly as powders or films, r²SCAN+rVV10's wavenumbers (with anharmonicity for stretches of H, and otherwise harmonic) are a median 1.5% off, or 27 cm⁻¹, with 11 too high. 25 are within 6%, and the worst is 9% off. Of 24 differences of 20 cm⁻¹ or more between like bands, 19 have the right sign, and their median error is 60%. 2 more measured bands couldn't be matched with a calculated one. 1 hadn't finished, and couldn't turn the verdict. That missed our marks, which were a median of 2.5%, nine in ten within 6%, four signs in five, and differences to 50%."], "members": [{"member": "Ga", "note": "Here it's the highest heavy-atom stretch of OH on Si. Its own record lists a doubt.", "r²SCAN+rVV10": 959.0, "rev-vdW-DF2": 930.0, "PBEsol": 951.0}, {"member": "In", "note": "Here it's the highest heavy-atom stretch of OH on Si. Its own record lists a doubt.", "r²SCAN+rVV10": 966.0, "rev-vdW-DF2": 933.0, "PBEsol": 957.0}], "agreement": {"margin": 10.0, "all methods": {"on_each_member's_sign": {"agree": 2, "disagree": 0}, "on_each_pair's_order": {"agree": 0, "disagree": 0, "too_close_to_tell": 1}}, "rev-vdW-DF2 against r²SCAN+rVV10": {"on_each_member's_sign": {"agree": 2, "disagree": 0}, "on_each_pair's_order": {"agree": 0, "disagree": 0, "too_close_to_tell": 1}, "mean_difference": -31.0, "mean_absolute_difference_as_percent_of_the_mean_size": 3.2, "mean_absolute_difference_in_changes_between_members_as_percent_of_their_mean_size": null}, "PBEsol against r²SCAN+rVV10": {"on_each_member's_sign": {"agree": 2, "disagree": 0}, "on_each_pair's_order": {"agree": 0, "disagree": 0, "too_close_to_tell": 1}, "mean_difference": -8.5, "mean_absolute_difference_as_percent_of_the_mean_size": 0.9, "mean_absolute_difference_in_changes_between_members_as_percent_of_their_mean_size": null}}}, {"quantity": "the harmonic wavenumber of the highest heavy-atom stretch of CH₃ on M, after the step, in cm⁻¹", "methods_and_checks": ["Plane-wave PAW DFT on slabs in VASP 6.6.1, with each method's force constants at its own minimum, for the atoms around the named group alone. In the quantity's name, M stands for an added group's central atom, A for one of the face's own atoms other than C, N, O or a chalcogen, and Hal for a halogen. A mean is over r²SCAN+rVV10's modes of that motion, by our code's assignment, whatever their phase or intensity, so neither it nor a highest mode need be where a member's band peaks. The other methods' modes are matched to those. Anharmonicity, which these values lack, lowers a stretch of H by about 4%, or more if it's hydrogen-bonded. Against 27 measured bands of groups on oxides and nitrides, mostly as powders or films, r²SCAN+rVV10's wavenumbers (with anharmonicity for stretches of H, and otherwise harmonic) are a median 1.5% off, or 27 cm⁻¹, with 11 too high. 25 are within 6%, and the worst is 9% off. Of 24 differences of 20 cm⁻¹ or more between like bands, 19 have the right sign, and their median error is 60%. 2 more measured bands couldn't be matched with a calculated one. 1 hadn't finished, and couldn't turn the verdict. That missed our marks, which were a median of 2.5%, nine in ten within 6%, four signs in five, and differences to 50%."], "members": [{"member": "Ga", "note": "Here it's the highest heavy-atom stretch of CH₃ on Ga. Its own record lists a doubt.", "r²SCAN+rVV10": 609.0, "rev-vdW-DF2": 593.0, "PBEsol": 605.0}, {"member": "In", "note": "Here it's the highest heavy-atom stretch of CH₃ on In. Its own record lists a doubt.", "r²SCAN+rVV10": 540.0, "rev-vdW-DF2": 519.0, "PBEsol": 534.0}], "agreement": {"margin": 10.0, "all methods": {"on_each_member's_sign": {"agree": 2, "disagree": 0}, "on_each_pair's_order": {"agree": 1, "disagree": 0}}, "rev-vdW-DF2 against r²SCAN+rVV10": {"on_each_member's_sign": {"agree": 2, "disagree": 0}, "on_each_pair's_order": {"agree": 1, "disagree": 0}, "mean_difference": -18.5, "mean_absolute_difference_as_percent_of_the_mean_size": 3.2, "mean_absolute_difference_in_changes_between_members_as_percent_of_their_mean_size": 7.2}, "PBEsol against r²SCAN+rVV10": {"on_each_member's_sign": {"agree": 2, "disagree": 0}, "on_each_pair's_order": {"agree": 1, "disagree": 0}, "mean_difference": -5.0, "mean_absolute_difference_as_percent_of_the_mean_size": 0.9, "mean_absolute_difference_in_changes_between_members_as_percent_of_their_mean_size": 2.9}}}]}